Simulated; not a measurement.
{"formula": "MgB2O4", "space_group": "Pbcn", "property": "refractive index and optical absorption", "method": {"name": "r²SCAN by independent particles, moved to HSE06's gap, without excitons, local fields, phonons or spin–orbit coupling", "program": "dft", "known_error": "In our tests on 54 crystals with direct gaps over 1.2 eV, it missed the refractive index measured below the gap by 3% on average, while Abbe numbers were about a quarter too high, and absorption near the edge was often only half the measured."}, "notes": ["The onsets share the error of HSE06's gap. In our tests on 19 crystals other than halides to which it gave over 6 eV, HSE06 missed the measured gap, mostly an edge of absorption, by 0.65 eV on average, and was usually too narrow.", "The remaining notes are on the crystal's structure and ground state.", "The gap in r²SCAN is typically 20 to 30% too narrow, by our tests."], "caution": "The crystal's structure or ground state is in some doubt; see the notes after the results.", "structure": {"cell": {"a": 11.12, "b": 4.31, "c": 5.671}, "sites": [["Mg", "4c", 0, 0.1254, 0.25], ["B", "8d", 0.1915, 0.3235, 0.5919], ["O", "8d", 0.0828, 0.2071, 0.5552], ["O", "8d", 0.2043, 0.3546, 0.1149]], "relaxed_in": "r²SCAN", "starting_structure": "a guess, made by putting other elements into another crystal's structure, and relaxing or resizing it with learned potentials"}, "values": {"refractive_index_at_long_wavelengths": 1.61, "electronic_permittivity": 2.59, "refractive_index_at_589_nm": 1.62, "refractive_index_at_589_nm_by_polarisation": {"along a": 1.66, "along b": 1.64, "along c": 1.57}, "birefringence_at_long_wavelengths": 0.091, "birefringence_at_589_nm": 0.094, "abbe_number": 76, "onset_of_direct_absorption_at_1_per_μm_eV": 7.47, "onset_above_band_gap_eV": 0.44, "onset_of_direct_absorption_at_10_per_μm_eV": 8.48, "direct_absorption_at_589_nm_per_μm": 0, "efficiency_of_an_ideal_solar_cell_0.5_μm_thick_by_direct_absorption_percent": 0.0}, "measured": ["Measured on Mg(BO2)2 (phase not stated): refractive index 1.605 (at 589 nm, least principal value).", "Measured on Mg(BO2)2 (phase not stated): refractive index 1.66 (at 589 nm, greatest principal value)."], "ground_state": {"method": "r²SCAN", "program": "dft", "energy_above_hull_meV_per_atom": 69, "magnetic_order": "none"}, "notes_on_the_results": {"notes": ["Every transition is moved up by 1.14 eV, which makes the least direct gap 7.34 eV, as in HSE06. The band gap in HSE06 is 7.04 eV, and without phonons nothing is absorbed between the two.", "The transition across r²SCAN's least direct gap, at Γ, is forbidden or nearly so: its Kane energy 2|p|²/m is under 0.01 eV. The first transition at that point whose mean Kane energy is 1 eV or more lies 0.08 eV higher.", "Some polarisation reaches 1 per μm at 7.42 eV, and at 8.28 eV all of them do, a spread of 0.86 eV. By axis, it is first reached at 7.55 eV along a, 7.42 eV along b and 8.28 eV along c.", "Up to 14 eV, the mean ε₂, smoothed by 0.1 eV, has a peak of 3.6 at 9.7 eV.", "The remaining notes are on the crystal's structure and ground state.", "Another structure of this formula, one from OQMD in space group C2/c, lies 36 meV per atom below the crystal."]}, "run_times": {"this_property": ["HSE06 single point with band energies (28 atoms, 30 k-points, bands at 8 k-points): 20 s on 16 vCPUs (AMD EPYC).", "r²SCAN single point with independent-particle optics (28 atoms, 60 k-points, 30-point k-mesh for the optics, 151 bands, k·p interpolation between the k-points): 56 s on 4 vCPUs (AMD EPYC).", "r²SCAN single point with independent-particle optics (28 atoms, 60 k-points, 1 k-point for the optics, 49 empty bands): 17 s on 4 vCPUs (AMD EPYC).", "Together these used 10 vCPU-minutes."]}}